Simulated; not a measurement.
{"formula": "La2TiN3", "space_group": "C2/c", "property": "plasma frequency and Fermi velocity", "method": {"name": "r²SCAN", "program": "The DFT code and BoltzTraP2 26.3.1", "known_error": "In our tests on 28 metals, its plasma frequencies missed the measured ones by 13% in the median and were mostly too high, most of all in the magnets Fe and FeSn, at 1.7 and 2.6 times the measured."}, "notes": ["BoltzTraP2 interpolated the bands from 1177 irreducible k-points. The sums over the Fermi surface are at 300 K, without spin–orbit coupling. The plasma frequency is Drude's, unscreened. All electrons are taken to have one mean free path λ, which isn't calculated. Correlations that make electrons heavier are left out."], "structure": {"cell": {"a": 5.664, "b": 11.15, "c": 12.224, "beta": 93}, "sites": [["La", "8f", 0.2312, 0.1129, 0.4273], ["La", "8f", 0.2281, 0.2009, 0.852], ["Ti", "8f", 0.2204, 0.4975, 0.8319], ["N", "4e", 0, 0.6142, 0.25], ["N", "4e", 0, 0.9966, 0.25], ["N", "8f", 0.1775, 0.3334, 0.3716], ["N", "8f", 0.2159, 0.0973, 0.0408]], "relaxed_in": "r²SCAN", "starting_structure": "a calculated one from the Alexandria database"}, "values": {"plasma_frequency_eV": 1.74, "rms_fermi_velocity_1e5_m_per_s": 2.27, "resistivity_times_mean_free_path_1e-16_ohm_m2": 40.0, "lowest_plasma_frequency_eV": 1.39, "highest_plasma_frequency_eV": 2.02, "resistivity_times_mean_free_path_along_best_axis_1e-16_ohm_m2": 31.1, "resistivity_times_mean_free_path_along_worst_axis_1e-16_ohm_m2": 56.1}, "ground_state": {"method": "r²SCAN", "program": "dft", "energy_above_hull_meV_per_atom": 23, "magnetic_order": "none"}, "notes_on_the_results": {"notes": ["The plasma frequency is 2.02 eV at 31° from the normal to the bc plane, 1.76 along b and 1.39 at 7° from [10−1], with a root mean square of 1.74. On their own k-mesh, these sums have 0.36 states per eV and atom at the Fermi level.", "The resistivity times λ is 31.1 × 10⁻¹⁶ Ω m² at 31° from [101], 40.0 along b and 56.1 at 9° from [10−1], with a harmonic mean of 40.0."]}, "run_times": {"this_property": ["r²SCAN single point with band energies, 8 runs (24 atoms, 147 k-points): from 28 s (bands at 70 k-points) to 71 s (bands at 589 k-points) on 16 vCPUs (AMD EPYC), summing to 7.2 min.", "BoltzTraP2, band interpolation and Boltzmann transport, 4 runs (24 atoms, 7 bands): from 3 s (70 irreducible k-points) to 7 s (1,177 irreducible k-points) on 4 vCPUs (AMD EPYC), summing to 16 s.", "Together these used 1.9 vCPU-hours."]}}